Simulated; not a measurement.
{"formula": "CsUPuO6", "space_group": "Imma", "property": "effective masses", "method": {"name": "r²SCAN without spin–orbit coupling or phonons, as the bare bands' conductivity masses, averaged over each edge's carriers at 300 K", "program": "The DFT code and BoltzTraP2 26.3.1"}, "notes": ["A carrier's mass is the harmonic mean over directions.", "The distance to the next band is the least at one k-point, among the states within 0.1 eV of the edge.", "The masses are averaged over magnetic domains.", "A density-of-states mass is that of one band with both spins which would hold as many carriers.", "The moments are held in their order, which a real crystal may have lost at 300 K. Another order, even of nearly the same energy, can halve or double a heavy mass.", "Values are capped at 50 mₑ. A heavier mass is only rough, and the interpolation's noise can make it far too light.", "In reality an actinide's 5f bands are much changed by spin–orbit coupling and by correlation, which are left out, so the figures for any edge that is made of them are only a rough guide.", "Coordinates of k are in the reciprocal axes of the conventional cell.", "The remaining notes are on the crystal's structure and ground state.", "A partly filled 5f shell has several states in r²SCAN, and a calculation can end in one that is up to 0.1 eV per atom above the lowest, with another gap and another ranking of the magnetic orders.", "r²SCAN puts the filled 5f levels of plutonium too high and the empty ones too low, so the real gap may be much wider than r²SCAN's, as it was by 1.5 to 2 eV in our tests of three dioxides.", "With spin–orbit coupling a gap in r²SCAN is usually too narrow, so it needn't be nearer the real one than the gap without.", "r²SCAN can choose the wrong magnetic order, or give one to a crystal that really has none."], "caution": "Some of these results are doubtful; see the notes after them.", "values": {"electron_mass_mₑ": 34, "electron_masses_by_direction_mₑ": {"along a": 18, "along c": "over 50", "along b": "over 50"}, "electron_density_of_states_mass_mₑ": 13, "effective_density_of_conduction_states_at_300_K_per_cm3": 1.2e+21, "conduction_bottom_at": "Γ", "distance_to_the_next_conduction_band_of_its_spin_eV": 0.0, "distance_to_the_conduction_bottom_of_the_other_spin_eV": 0.32, "hole_mass_mₑ": 5.6, "hole_masses_by_direction_mₑ": {"along a": 3.5, "along c": 7.2, "along b": 8.6}, "hole_density_of_states_mass_mₑ": 5.3, "effective_density_of_valence_states_at_300_K_per_cm3": 3.1e+20, "valence_top_at": "zone-boundary point k = (0, 0.5, 0.5)", "distance_to_the_next_valence_band_of_its_spin_eV": 0.0, "distance_to_the_valence_top_of_the_other_spin_eV": 0.86}, "structure": {"cell": {"a": 7.794, "b": 7.978, "c": 11.164}, "sites": [["Cs", "4e", 0, 0.25, 0.6211], ["U", "4a", 0, 0, 0], ["Pu", "4c", 0.25, 0.25, 0.25], ["O", "4e", 0, 0.25, 0.3176], ["O", "4e", 0, 0.25, 0.9364], ["O", "16j", 0.188, 0.0574, 0.1227]], "relaxed_in": "r²SCAN", "starting_structure": "a calculated one from the Alexandria database"}, "ground_state": {"method": "r²SCAN", "program": "dft", "energy_above_hull_meV_per_atom": 33, "magnetic_order": "ferromagnetic", "kind_of_order_is_decided_in_this_method": false}, "notes_on_the_results": {"notes": ["Electrons, whose edge lies at Γ: 17.7 mₑ along a, 58 along c and 73 along b, with a harmonic mean of 34.2. Their density-of-states mass, that of one band with both spins which would hold as many carriers as all their valleys do, is 13.4 mₑ. Two bands of one spin meet at the edge, to within 5 meV. The other spin's edge lies about 0.32 eV higher.", "HSE06 puts the valence top at zone-boundary point k = (0, 0, 1), so the holes' masses may differ from these.", "The gap of these bands, 1.17 eV, is well under HSE06's, 2.53, so their edges may be other states than the real ones, or have other shapes.", "The remaining notes are on the crystal's structure and ground state.", "The ground state's moments on plutonium are the spins alone, without the orbital moments that spin–orbit coupling brings. The real moments on plutonium, and their order, may be quite different, or they may vanish.", "The magnetic order is undecided, since the lowest states are too close to rank with confidence.", "The gap depends on the order: in r²SCAN and on the same k-points, another state, with opposed spins and no net moment, has a gap that is 0.06 eV wider.", "A distortion to a lower symmetry shifts atoms by up to 0.10 Å, which is averaged out in the structure that is given."], "on_the_method": {"known_error": "We have no test on magnets or on bands as narrow as its electrons' and holes', whose masses depend strongly on the functional, and whose real carriers often hop as small polarons."}}, "run_times": {"this_property": ["r²SCAN single point with band energies, 5 runs (18 atoms, 120 k-points, spin-polarised): from 64 s (bands at 46 k-points) to 3.0 min (bands at 320 k-points) on 16 vCPUs, summing to 8.4 min.", "BoltzTraP2, band interpolation and Boltzmann transport (18 atoms, 14 bands, 567 irreducible k-points): 15 s on 4 vCPUs (AMD EPYC).", "Together these used 2.3 vCPU-hours."]}}